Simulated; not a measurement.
{"formula": "SrMgF4", "space_group": "P2_1", "property": "band gap", "method": {"name": "HSE06, without phonons or spin–orbit coupling, but for the values that name the coupling", "program": "dft"}, "values": {"band_gap_eV": 9.09, "gap_type": "direct", "valence_top_at": "Γ", "conduction_bottom_at": "Γ", "least_direct_gap_eV": 9.09, "band_gap_with_spin_orbit_eV": 9.09}, "structure": {"cell": {"a": 7.473, "b": 16.888, "c": 7.801, "beta": 105}, "sites": [["Sr", "2a", 0.1576, 0, 0.1632], ["Sr", "2a", 0.1521, 0.67, 0.6604], ["Sr", "2a", 0.1681, 0.3349, 0.6652], ["Sr", "2a", 0.1821, 0.6799, 0.1679], ["Sr", "2a", 0.2151, 0.0187, 0.683], ["Sr", "2a", 0.2318, 0.3542, 0.1828], ["Mg", "2a", 0.3263, 0.8596, 0.4563], ["Mg", "2a", 0.3262, 0.8571, 0.9559], ["Mg", "2a", 0.3319, 0.1936, 0.9598], ["Mg", "2a", 0.3387, 0.1927, 0.4557], ["Mg", "2a", 0.3383, 0.5245, 0.4621], ["Mg", "2a", 0.3428, 0.5251, 0.9584], ["F", "2a", 0.0892, 0.9198, 0.8712], ["F", "2a", 0.0958, 0.5839, 0.3864], ["F", "2a", 0.0984, 0.9248, 0.4287], ["F", "2a", 0.1006, 0.2591, 0.9276], ["F", "2a", 0.113, 0.2598, 0.3744], ["F", "2a", 0.1118, 0.5888, 0.9134], ["F", "2a", 0.16, 0.7656, 0.4276], ["F", "2a", 0.171, 0.1002, 0.4007], ["F", "2a", 0.172, 0.4334, 0.9029], ["F", "2a", 0.177, 0.0989, 0.9388], ["F", "2a", 0.2124, 0.4256, 0.446], ["F", "2a", 0.2091, 0.756, 0.9098], ["F", "2a", 0.275, 0.1906, 0.6921], ["F", "2a", 0.2763, 0.859, 0.1942], ["F", "2a", 0.3372, 0.5467, 0.7099], ["F", "2a", 0.3495, 0.507, 0.2118], ["F", "2a", 0.3821, 0.8705, 0.7192], ["F", "2a", 0.3841, 0.2072, 0.2193], ["F", "2a", 0.4206, 0.9723, 0.4557], ["F", "2a", 0.4237, 0.9681, 0.0051], ["F", "2a", 0.4312, 0.3054, 0.9497], ["F", "2a", 0.4344, 0.634, 0.4464], ["F", "2a", 0.4515, 0.2982, 0.5249], ["F", "2a", 0.4521, 0.63, 0.0381]], "relaxed_in": "r²SCAN", "starting_structure": "a measured one from the Crystallography Open Database"}, "ground_state": {"method": "r²SCAN", "program": "dft", "energy_above_hull_meV_per_atom": 16, "band_gap_eV": 7.72, "magnetic_order": "none"}, "notes_on_the_results": {"notes": ["Spin–orbit coupling doesn't change the gap in r²SCAN on this structure, and so is taken not to change HSE06's."], "on_the_method": {"known_error": "In our tests on 19 halides to which it gave over 6 eV, HSE06 was 2 eV narrower than the measured gap on average."}}, "run_times": {"this_property": ["HSE06 single point with band energies (72 atoms, 6 k-points, bands at 6 k-points): 95 s on 32 vCPUs (Intel Xeon).", "r²SCAN+SOC single point with band energies (72 atoms, 12 k-points, with a search for the band edges over many further k-points): 16 min on 16 vCPUs (Intel Xeon).", "Together these used 5.2 vCPU-hours.", "Of these, the runs added for a study of the band edges with spin–orbit coupling (methods run: r²SCAN+SOC) used 4.3 vCPU-hours.", "A calculation may also rest on runs that weren't added for it."]}}